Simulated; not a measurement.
{"formula": "Ca2SnRuO6", "space_group": "P2_1/c", "property": "magnetic ordering temperature, exchange couplings and magnons", "method": {"name": "r²SCAN fit to collinear orders' energies, with a classical Monte Carlo", "program": "The DFT code and UppASD 6.0.2", "known_error": "On insulators in our tests, it came within a quarter of the measured ordering temperature for 8 of 17, and was mostly too high."}, "notes": ["These values belong to the calculated collinear order, which may well not be the real one, and another order would have others.", "The couplings are from the energies of collinear orders, with the relaxed crystal held. 17 runs were made, in cells of up to 40 atoms. The k-meshes have 36 to 72 points.", "The model leaves out anisotropy, which can hold a collinear order against a small gain.", "The Curie–Weiss temperature is much rougher than an ordering temperature, and can have the wrong sign where couplings compete.", "A coupling's neighbours are the number of such pairs that an atom of its first site has, on average.", "With the same couplings, quantum spins S would have mean-field and Curie–Weiss temperatures (S + 1)/S times as large as these classical ones.", "The values leave out spin–orbit coupling.", "The remaining notes are on the crystal's structure and ground state.", "The magnetic orders were compared without spin–orbit coupling, which is strong on Ru, and can change which is lowest.", "r²SCAN can choose the wrong magnetic order, or give one to a crystal that really has none."], "caution": "Some of these results are doubtful; see the notes after them.", "values": {"neel_temperature_K": null, "mean_field_temperature_K": null, "curie_weiss_temperature_K": -31, "model_keeps_the_order": false, "magnon_bandwidth_meV": null, "mean_spins_with_what_they_induce_μB": {"Ru": 2.0}, "chief_couplings": [{"pair": "Ru–Ru", "distance_Å": 5.42, "neighbours": 2, "spins": "parallel", "J_meV": -0.89}, {"pair": "Ru–Ru", "distance_Å": 5.5, "neighbours": 4, "spins": "opposed", "J_meV": -0.79}, {"pair": "Ru–Ru", "distance_Å": 5.55, "neighbours": 4, "spins": "opposed", "J_meV": -0.69}, {"pair": "Ru–Ru", "distance_Å": 7.82, "neighbours": 2, "spins": "parallel", "J_meV": -0.16}]}, "structure": {"cell": {"a": 5.424, "b": 5.639, "c": 9.441, "beta": 124.23}, "sites": [["Ca", "4e", 0.2655, 0.0562, 0.7504], ["Sn", "2a", 0, 0, 0], ["Ru", "2d", 0.5, 0, 0.5], ["O", "4e", 0.1494, 0.0385, 0.2521], ["O", "4e", 0.2583, 0.6965, 0.0499], ["O", "4e", 0.3586, 0.2035, 0.0559]], "relaxed_in": "r²SCAN", "starting_structure": "a calculated one from the Alexandria database"}, "ground_state": {"method": "r²SCAN", "program": "dft", "energy_above_hull_meV_per_atom": 39, "magnetic_order": "antiferromagnetic"}, "notes_on_the_results": {"notes": ["They are fitted to E = −Σ J e·e over pairs of unit vectors, so a positive J favours parallel spins. There are 6 couplings, out to 7.8 Å, which take in those of longer bonds. Of the couplings, 2 are too small to tell from none, and taken as none. The fit has no separate term for one bond within that reach, at 7.82 Å, so its coupling is either missing or taken in by others. The fit misses the energies by 0.07 meV per spin, where those energies span 6.0 meV per spin. So large a misfit could hide weak couplings that matter, so the results are rough.", "All of one atom's couplings add up to: Ru +3.83 meV. In such a sum each counts as positive where it favours this order. In the model, parallel spins lie 5.9 meV per spin above this order, with the structure held.", "Cooled in UppASD, the model ends in a spiral or canted state, 0.18 meV per spin below this order. That gain is 8.7% of the cooled state's energy. In that state the Ru–Ru pairs at 5.42 Å that are parallel in this order have a mean cosine of 0.00, and the Ru–Ru pairs at 5.50 Å that are opposed in this order have a mean cosine of −0.71.", "In a classical Monte Carlo (UppASD) the cooled state orders at 9.6 K, against 16 K in mean field. Since that state isn't the collinear order that was calculated, neither of its temperatures is given as a value.", "The remaining notes are on the crystal's structure and ground state.", "Without a U, the gap in r²SCAN of a compound with moments on an open d shell can be several times too narrow."]}, "run_times": {"this_property": ["r²SCAN single point, 17 runs (spin-polarised): from 13 s (20 atoms, 72 k-points) to 37 s (40 atoms, 54 k-points) on 16 vCPUs (AMD EPYC), summing to 7.0 min.", "UppASD, classical Heisenberg Monte Carlo temperature scan with the model's ground state (2 spins and 12 couplings per cell, supercells of some thousands of spins): 28 s on 16 vCPUs (AMD EPYC).", "Together these used 2.0 vCPU-hours."]}}